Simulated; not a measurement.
{"formula": "AcRhPO", "space_group": "P4/nmm", "property": "electric field gradients and quadrupole couplings", "method": {"name": "r²SCAN", "program": "dft", "known_error": "In our tests on 74 crystals, none a known magnet or with a U, 83 quadrupole couplings lay typically 10% from the measured ones, but small ones can be far off, and in four salts with nearly degenerate d orbitals Fe's Mössbauer splittings were mostly 1.6 to 3 times too large."}, "notes": ["The gradients are for atoms at rest. Vzz is the tensor's principal value of largest size. A coupling is the size of eQVzz/h, for the isotope's tabulated quadrupole moment Q (Stone, IAEA, INDC(NDS)-0833, 2021).", "We haven't compared a gradient at Ac with measurement, so the known error doesn't cover it.", "The gradients are those of the magnetic state, whose order, uneven filling of the orbitals or slight distortion can give a site a gradient or an asymmetry that the structure's symmetry forbids. Where it makes a site's atoms differ, the largest is given. An NQR line leaves out the hyperfine field of that order, which would split it.", "The values leave out spin–orbit coupling.", "The remaining notes are on the crystal's structure and ground state.", "The magnetic orders were compared without spin–orbit coupling, which is strong on Rh, and can change which is lowest."], "caution": "Some of these results are doubtful; see the notes after them.", "values": {"sites": {"Ac": {"Vzz_1e21_V_per_m2": 2.95, "asymmetry": 0.0}, "Rh": {"Vzz_1e21_V_per_m2": null}, "P": {"Vzz_1e21_V_per_m2": -2.37, "asymmetry": 0.0}, "O": {"Vzz_1e21_V_per_m2": 1.25, "asymmetry": 0.0, "Vzz_axis": "along c", "isotope": "17O", "quadrupole_coupling_size_MHz": 0.773, "highest_NQR_line_MHz": 0.232}}}, "structure": {"origin_choice": 2, "cell": {"a": 4.117, "c": 8.837}, "sites": [["Ac", "2c", 0.25, 0.25, 0.3503], ["Rh", "2a", 0.75, 0.25, 0], ["P", "2c", 0.25, 0.25, 0.8688], ["O", "2b", 0.75, 0.25, 0.5]], "relaxed_in": "r²SCAN", "starting_structure": "a calculated one from the Alexandria database"}, "ground_state": {"method": "r²SCAN", "program": "dft", "energy_above_hull_meV_per_atom": 0, "magnetic_order": "ferromagnetic", "kind_of_order_is_decided_in_this_method": false}, "notes_on_the_results": {"notes": ["In 10²¹ V/m², Vzz comes out as +0.07 (asymmetry 0.00) at Rh. That isn't given as a value, since it changes much with the k-points.", "By Löwdin's projections, O's p orbital along the axis of Vzz holds 1.60 electrons, and the two across it 1.61 each on average. These counts move charge from anions to cations, so they compare only between sites with like neighbours, and to about 0.03 electron. In our tests an imbalance of under 0.2 electron followed the gradient poorly.", "At Ac and P, a coarser mesh of k-points may change the gradient by up to a quarter, or by 0.04 × 10²¹ V/m² where it is small.", "The remaining notes are on the crystal's structure and ground state.", "The magnetic order is undecided, since the lowest states are too close to rank with confidence. DFT often gives a metal weak moments that the real one lacks, so this one's may not be real."]}, "run_times": {"this_property": ["r²SCAN single point with electric field gradients, 2 runs (8 atoms, spin-polarised): 35 s (1,210 k-points) and 49 s (2,700 k-points) on 16 vCPUs (Intel Xeon).", "r²SCAN single point (8 atoms, 576 k-points, spin-polarised): 98 s on 4 vCPUs (Intel Xeon).", "Together these used 29 vCPU-minutes."]}}